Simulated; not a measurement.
{"formula": "DyBi2O4I", "space_group": "P4/mmm", "property": "point defect", "of": {"defect": "O vacancy"}, "method": {"name": "DD-RSH-CAM supercell at one k-point, with the atoms held where r²SCAN left them after a search in PBEsol, and corrected for its size", "program": "VASP 6.6.1, with our DFT code for the band gap and the permittivities, and pydefect 0.10.1 for the correction", "known_error": "Seven anion vacancies' levels were 0.2 eV from measured ones on average."}, "notes": ["Charges from +2 to 0 were calculated, in a supercell of 64 atoms whose images lie 11.1 Å apart. There, at one mean-value k-point, away from Γ, VASP relaxed six defect structures with PBEsol, and then, with r²SCAN, the best at each charge that the defect held. A relaxation stops, often at its first step in the second functional, once it is predicted to gain under 4 meV more in the first or 8 meV in the second, and that gain is counted. One that runs out of steps may have up to 50 meV left. The size correction (after Kumagai and Oba) uses a static permittivity of 18 to 29 by axis.", "VASP then ran DD-RSH-CAM on four of the defect's structures and on the perfect cell, with the atoms held. Those are the states that were stable in r²SCAN or might become so, and the hybrid hasn't tested any other charge. The valence-band top is the perfect cell's highest level, moved by r²SCAN's step from its k-point to the true top, and the gap of 2.6 eV is DD-RSH-CAM's by our DFT code. These values leave out spin–orbit coupling, which narrows the ground state's gap by 0.36 eV. The 4f electrons of Dy are held in the core, so any band edge, level or trapping that they would bring is left out. DD-RSH-CAM's share of exact exchange falls from 100% at short range to 17% at long range, which is the inverse of the crystal's electronic permittivity, and is half way between at 0.4 Å.", "In our tests on nine oxides of Zn, Cd or main-group metals, DD-RSH-CAM's gap was always wider than the measured one, by 0.7 eV on average. So this gap may be too wide, and levels may lie nearer one edge or both than is given.", "The remaining notes are on the crystal's structure and ground state.", "Dy is calculated as trivalent, with its 4f electrons held in the core, so their moment and levels are left out. Its PAW file is pslibrary's, regenerated with an added f projector that was set by agreement with VASP.", "The gap in r²SCAN is typically 20 to 30% too narrow, by our tests.", "With spin–orbit coupling a gap in r²SCAN is usually too narrow, so it needn't be nearer the real one than the gap without.", "The ground state's values with spin–orbit coupling are our DFT code's without it, plus the changes that VASP finds in r²SCAN, since our DFT code can't add it with our PAW files that hold 4f electrons in the core."], "caution": "Some of these results are doubtful; see the notes after them.", "structure": {"cell": {"a": 3.907, "c": 9.677}, "sites": [["Dy", "1a", 0, 0, 0], ["Bi", "2h", 0.5, 0.5, 0.2543], ["O", "4i", 0, 0.5, 0.1414], ["I", "1b", 0, 0, 0.5]], "relaxed_in": "r²SCAN", "starting_structure": "a measured one from the Crystallography Open Database"}, "values": {"host_band_gap_eV": 2.6, "stable_charges": [2, 0], "further_charges_may_be_stable": true, "transition_levels": [{"charges": "+2/0", "above_valence_band_eV": 2.11, "below_conduction_band_eV": 0.49}]}, "ground_state": {"method": "r²SCAN", "program": "our DFT code", "energy_above_hull_meV_per_atom": 0, "magnetic_order_without_4f_moments": "none"}, "notes_on_the_results": {"notes": ["As the Fermi level rises through the gap, the defect's charge goes from +2 to 0. (+2/0) lies 2.11 eV above the valence-band top and 0.49 eV below the conduction-band bottom. It takes more than one electron at once, but there the charge +1 lies 0.06 eV higher, so near that a negative U isn't shown. No negative state was found to be stable in the gap.", "Counting from the valence-band top, the study from r²SCAN's energies, in HSE06's gap of 2.2 eV, has (+2/+1) at 1.70 eV; (+1/0) unsettled at 2.03 eV. That puts (+2/+1) 0.47 eV below HSE06's conduction-band bottom. That study's energy at a charge of +1 isn't plain r²SCAN's, whose self-interaction tends to spread a carrier. The trapped electron's energy is taken from its orbital, as calculated in the same structure without that carrier. Not all of that study's levels are settled.", "At a charge of +2, its 2 nearest Bi (at first 2.24 Å away) move about 0.3 Å outwards, and its 2 nearest Dy (at first 2.39 Å away) move about 0.2 Å outwards. At a charge of 0, its 2 nearest Bi (at first 2.24 Å away) move about 0.15 Å inwards, and its 2 nearest Dy (at first 2.39 Å away) move about 0.15 Å outwards.", "With self-interaction taken out, the study in r²SCAN traps an electron 0.47 eV from the conduction-band bottom, at a charge of +1. Methods can differ by half an eV or more on such a carrier, even on one structure.", "No run was made at a negative charge, since the search stops where PBEsol shows no level of the defect's own for more electrons, so such a state isn't ruled out.", "The remaining notes are on the crystal's structure and ground state.", "The ground state's band edges weren't searched for again with spin–orbit coupling, so its gap with that may be too wide."]}, "run_times": {"this_property": ["Our DFT code, r²SCAN DFPT permittivity and Born charges with their ground state (8 atoms, 100 k-points, 400-point k-mesh for the field's response in a reduced basis, 864-point k-mesh for the sum of the electric susceptibility): 2.3 min on 4 vCPUs (AMD EPYC).", "Our DFT code, RPA@r²SCAN dielectric matrix at one q-point with its ground state (8 atoms, 4 k-points, 1,326 empty bands, 150 eV screening cutoff): 19 s on 16 vCPUs (AMD EPYC).", "Our DFT code, DD-RSH-CAM single point (8 atoms, 64 k-points): 25 s on 16 vCPUs (AMD EPYC).", "Our DFT code, DD-RSH-CAM's screened stand-in single point with band energies (8 atoms, 64 k-points, bands at 1 k-point): 40 s on 16 vCPUs (AMD EPYC).", "Our DFT code, r²SCAN single point, 2 runs (8 atoms): 6 s (64 k-points) and 8 s (256 k-points) on 4 vCPUs (AMD EPYC).", "Our DFT code, HSE06 single point with band energies (8 atoms, 64 k-points, bands at 1 k-point): 21 s on 16 vCPUs (AMD EPYC).", "Our DFT code, r²SCAN single point with band energies (8 atoms, 128 k-points, bands at 4 k-points): 7 s on 4 vCPUs (AMD EPYC).", "Our DFT code, r²SCAN DFPT Γ-point phonons, permittivity and Born charges with their ground state (8 atoms, 100 k-points, 400-point k-mesh for the field's response in a reduced basis, 864-point k-mesh for the sum of the electric susceptibility): 1.9 min on 16 vCPUs (AMD EPYC).", "pydefect, finite-size charge corrections, 12 runs: 2 to 4 s each on 4 vCPUs, summing to 30 s.", "Its runs, timed or not, include those on the perfect crystal, and the semilocal search for the defect's structures."]}}